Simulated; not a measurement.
{"formula": "Gd2NiO4", "space_group": "I4/mmm", "property": "refractive index and optical absorption", "method": {"name": "r²SCAN+U by independent particles, moved to HSE06's gap, without excitons, local fields, phonons or spin–orbit coupling", "program": "dft", "known_error": "We have no test on magnets, and in our tests on 54 other crystals with direct gaps over 1.2 eV, it missed the refractive index measured below the gap by 3% on average."}, "notes": ["In a magnet one shift for all transitions is crude, and those within an ion's own shell, which colour many such crystals, are missing. r²SCAN+U misplaces the f levels of Gd, so the transitions from or to them are unreliable.", "The onsets share the error of HSE06's gap. In our tests on 44 magnetic insulators of 3d metals, HSE06 missed the measured gap, mostly an edge of absorption, by 0.7 eV on average, and was usually too wide.", "The remaining notes are on the crystal's structure and ground state.", "In our tests on oxides, the gap in r²SCAN with a U missed measured ones by 0.5 eV on average, and was about as often too wide as too narrow.", "r²SCAN+U can choose the wrong magnetic order, or give one to a crystal that really has none."], "caution": "Some of these results are doubtful; see the notes after them.", "structure": {"cell": {"a": 3.799, "c": 11.915}, "sites": [["Gd", "4e", 0, 0, 0.3645], ["Ni", "2a", 0, 0, 0], ["O", "4c", 0, 0.5, 0], ["O", "4e", 0, 0, 0.1804]], "relaxed_in": "r²SCAN+U (U = 2.4 eV on Ni)", "starting_structure": "a calculated one from the Alexandria database"}, "values": {"refractive_index_at_long_wavelengths": 2.16, "electronic_permittivity": 4.67, "refractive_index_at_589_nm": 2.21, "refractive_index_at_589_nm_by_polarisation": {"across c": 2.18, "along c": 2.28}, "birefringence_at_long_wavelengths": 0.091, "birefringence_at_589_nm": 0.093, "abbe_number": 30, "onset_of_direct_absorption_at_1_per_μm_eV": 3.68, "onset_above_band_gap_eV": 0.95, "onset_of_direct_absorption_at_10_per_μm_eV": 4.79, "direct_absorption_at_589_nm_per_μm": 0, "efficiency_of_an_ideal_solar_cell_0.5_μm_thick_by_direct_absorption_percent": 0.5}, "ground_state": {"method": "r²SCAN+U", "program": "dft", "energy_above_hull_meV_per_atom": 144, "magnetic_order": "antiferromagnetic"}, "notes_on_the_results": {"notes": ["Every transition is moved up by 0.99 eV, which makes the least direct gap 3.48 eV, as in HSE06. The band gap in HSE06 is 2.73 eV, and without phonons nothing is absorbed between the two.", "The transition across r²SCAN+U's least direct gap is forbidden or nearly so: its Kane energy 2|p|²/m is under 0.01 eV. The first transition at that point whose mean Kane energy is 1 eV or more lies 2.00 eV higher.", "Some polarisation reaches 1 per μm at 3.65 eV, and at 3.78 eV all of them do, a spread of 0.14 eV. By axis, it is first reached at 3.66 eV across c and 3.78 eV along c.", "Up to 10 eV, the mean ε₂, smoothed, has peaks of 1.1 at 4.9 eV, 4.0 at 5.8 eV, 6.8 at 8.0 eV and 6.5 at 9.5 eV.", "Sunlight (AM1.5G) offers 3.7 mA/cm² above the band gap of 2.73 eV, of which a film 500 nm thick on a mirror, with no reflection at its front, absorbs 0.2 by direct transitions. With only the radiative loss of a perfect absorber with that gap, a film's efficiency would be 0.5%. With so indirect a gap a real film also absorbs with a phonon's help, as silicon does, and could be far more efficient.", "The order of its spins splits polarisations that the given structure makes alike, so the spread of the onsets is unsure, and the birefringence may owe something to that order.", "The remaining notes are on the crystal's structure and ground state.", "Another structure of this formula, one built by analogy in space group Cmce, lies 51 meV per atom below the crystal."]}, "run_times": {"this_property": ["HSE06 single point with band energies (14 atoms, 36 k-points, bands at 4 k-points, spin-polarised): 18 s on 16 vCPUs (AMD EPYC).", "r²SCAN+U single point with independent-particle optics, 2 runs (14 atoms, 300 k-points, spin-polarised): 23 s (1 k-point for the optics, 78 empty bands) and 10 min (98 empty bands) on 16 vCPUs (AMD EPYC).", "Together these used 2.9 vCPU-hours."]}}